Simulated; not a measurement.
{"formula": "BaCa5Te6", "space_group": "C2/m", "property": "point defect", "of": {"defect": "interstitial Ca"}, "method": {"name": "r²SCAN+rVV10 supercell at one k-point, searched from several starting structures in PBEsol, corrected for its size, and set against HSE06's band edges", "program": "VASP 6.6.1, with our DFT code for the band edges and the permittivity, and pydefect 0.10.1 for the correction"}, "notes": ["Charges from +2 to 0 were calculated, in a supercell of 48 atoms whose images lie 12.1 Å apart. There, at one mean-value k-point, away from Γ, VASP relaxed six defect structures with PBEsol, and then, with r²SCAN+rVV10, the best at each charge that the defect held. A relaxation stops, often at its first step in the second functional, once it is predicted to gain under 4 meV more in the first or 8 meV in the second, and that gain is counted. One that runs out of steps may have up to 50 meV left. The size correction (after Kumagai and Oba) uses a static permittivity of 11.7 to 12.0 by axis.", "Only its likeliest places were calculated, so a lower one may have been missed. Only the nearest neighbours are listed, so longer bonds may be left out.", "The remaining notes are on the crystal's structure and ground state.", "The gap in r²SCAN+rVV10 is typically 20 to 30% too narrow, by our tests.", "With spin–orbit coupling a gap in r²SCAN+rVV10 is usually too narrow, so it needn't be nearer the real one than the gap without."], "caution": "Some of these results are doubtful; see the notes after them.", "values": {"host_band_gap_eV": 2.26, "stable_charges": [2, 1, 0], "further_charges_may_be_stable": true, "transition_levels": [{"charges": "+2/+1", "above_valence_band_eV": 2.12, "below_conduction_band_eV": 0.14, "kind": "shallow donor"}, {"charges": "+1/0", "above_valence_band_eV": 2.22, "below_conduction_band_eV": 0.04, "kind": "shallow donor"}], "formation_energy_with_fermi_level_at_valence_band_top_eV": {"+2": -1.07, "+1": 1.05, "0": 3.27}, "formation_energy_with_fermi_level_in_mid_gap_eV": 1.19, "growth_for_these_energies": {"favours_the_defect": "most", "chemical_potentials_from_elements_at_0_K_eV": {"Ca": 0.0}, "in_equilibrium_with": ["the phases into which the crystal would decompose, in its place", "elemental Ca"]}, "opposite_growth": {"chemical_potentials_from_elements_at_0_K_eV": {"Ca": -3.78}, "in_equilibrium_with": ["the phases into which the crystal would decompose, in its place", "solid BaTe from the Materials Project", "solid CaTe from the Materials Project", "solid BaTe₂ from the Materials Project"], "adds_to_formation_energy_eV": 3.78}}, "structure": {"cell": {"a": 7.926, "b": 13.724, "c": 7.918, "beta": 109.57}, "sites": [["Ba", "2a", 0, 0, 0], ["Ca", "2d", 0, 0.5, 0.5], ["Ca", "4g", 0, 0.3323, 0], ["Ca", "4h", 0, 0.1632, 0.5], ["Te", "4i", 0.2622, 0, 0.7416], ["Te", "8j", 0.2391, 0.3257, 0.7414]], "relaxed_in": "r²SCAN+rVV10", "starting_structure": "a calculated one from the Alexandria database"}, "ground_state": {"method": "r²SCAN+rVV10", "program": "our DFT code", "energy_above_hull_meV_per_atom": 25, "magnetic_order": "none"}, "notes_on_the_results": {"notes": ["Aligned by the mean electrostatic potential, HSE06's valence-band top lies 0.24 eV below r²SCAN+rVV10's, and its conduction-band bottom 0.18 eV above r²SCAN+rVV10's, whose gap is 1.84 eV with the supercell's settings. These values leave out spin–orbit coupling, which narrows the ground state's gap by 0.26 eV. Unless it is said below, a deep level stays put while those edges move, so its depth changes by that edge's shift.", "The level (+2/+1) is shallow: no deeper state of its electron was found by a search that began in PBEsol, and a hydrogen-like model with a calculated band mass of 0.37 free-electron masses binds it by roughly 0.14 eV. The level (+1/0) is shallow: no deeper state of its electron was found by a search that began in PBEsol, and a hydrogen-like model with a calculated band mass of 0.37 free-electron masses binds it by roughly 0.036 eV.", "At a charge of +2, it has 4 Te at 2.85 Å and 4 Ca at 3.26 to 3.30 Å.", "These energies put the crystal 25 meV per atom above its competing phases of other formulas, which is within the functional's error, so it is taken as level with them, which narrows the chemical potentials' range or fixes them.", "No run was made at a negative charge, since the search stops where PBEsol shows no level of the defect's own for more electrons, so such a state isn't ruled out.", "With the Fermi level less than 0.54 eV above the valence-band top its energy is below zero, so it would form until it had pushed the Fermi level back."], "on_the_method": {"known_error": "This sort of defect wasn't checked systematically, but donors' levels deeper than 0.1 eV were 0.4 eV from measured ones on average, and anion vacancies' 0.6 eV; formation energies were 0.5 eV off for Schottky and Frenkel pairs, nearly all in halides, and a like calculation of neutral oxygen vacancies was 0.8 eV off."}}, "run_times": {"this_property": ["Our DFT code, r²SCAN single point, 2 runs (12 atoms): 14 s (3×3×3 k-mesh) and 36 s (96 k-points) on 4 vCPUs (AMD EPYC).", "Our DFT code, r²SCAN single point with band energies, 2 runs (12 atoms, 3×3×3 k-mesh): 14 s (bands at 52 k-points) and 16 s (bands at 80 k-points) on 16 vCPUs (AMD EPYC).", "Our DFT code, r²SCAN single point with band energies (12 atoms, 3×3×3 k-mesh, bands at 26 k-points): 26 s on 4 vCPUs (AMD EPYC).", "Our DFT code, HSE06 single point with band energies, 2 runs (12 atoms, 3×3×3 k-mesh): 2.3 min (bands at 1 k-point) and 3.0 min (bands at 3 k-points) on 16 vCPUs (Intel Xeon).", "Our DFT code, r²SCAN single point with band energies (12 atoms, 60 k-points, bands at 4 k-points): 8 s on 4 vCPUs (AMD EPYC).", "Our DFT code, r²SCAN DFPT Γ-point phonons, permittivity and Born charges with their ground state (12 atoms, 36 k-points, further k-points of its own for the field's response): 2.3 min on 16 vCPUs (Intel Xeon).", "pydefect, finite-size charge corrections, 5 runs: 1 to 2 s each on 4 vCPUs (AMD EPYC), summing to 9 s.", "Its runs, timed or not, include those on the perfect crystal, and any on an element, but not those behind its hull of competing phases."]}}